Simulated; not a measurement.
{"formula": "ScInSeS", "space_group": "R3m", "property": "electronic permittivity and Born charges", "method": {"name": "HSE06 perturbation theory, with the ions held, on the structure from r²SCAN", "program": "dft", "known_error": "In our tests of HSE06 on 19 crystals without moments, the electronic permittivity was typically 2% from the measured one, and at worst 35% too low."}, "notes": ["The indices and the reflectance, at normal incidence, hold well below the gap and above the vibrations, and the polarisability is by Clausius and Mossotti's relation. A single permittivity is a mean over directions, and the single index and the reflectance follow from the mean electronic permittivity. The principal indices are listed lowest first, and the birefringence is their spread.", "Tensors have x along a and y in the plane of a and b, and a Born tensor is that of the atom at its site's listed position, with a row for each direction of the field.", "The structure's stability wasn't tested in HSE06."], "caution": "Some of these results are doubtful; see the notes after them.", "values": {"electronic_permittivity": 9.25, "refractive_index": 3.04, "principal_refractive_indices": [3.011, 3.011, 3.102], "birefringence": 0.091, "reflectance_below_the_gap": 0.255, "electronic_polarisability_Å3_per_formula_unit": 17.1, "electronic_permittivity_tensor": [[9.07, 0, 0], [0, 9.07, 0], [0, 0, 9.62]], "born_charges_e": [{"site": "Sc", "mean": 3.92, "tensor": [[4.33, 0, 0], [0, 4.33, 0], [0, 0, 3.08]]}, {"site": "In", "mean": 2.44, "tensor": [[1.92, 0, 0], [0, 1.92, 0], [0, 0, 3.49]]}, {"site": "Se", "mean": -3.16, "tensor": [[-3.17, 0, 0], [0, -3.17, 0], [0, 0, -3.13]]}, {"site": "S", "mean": -3.2, "tensor": [[-3.08, 0, 0], [0, -3.08, 0], [0, 0, -3.45]]}]}, "structure": {"cell": {"a": 3.826, "c": 23.151}, "sites": [["Sc", "3a", 0, 0, 0], ["In", "3a", 0, 0, 0.1696], ["Se", "3a", 0, 0, 0.5954], ["S", "3a", 0, 0, 0.3896]], "relaxed_in": "r²SCAN", "starting_structure": "a calculated one from the Alexandria database"}, "ground_state": {"method": "r²SCAN", "program": "dft", "energy_above_hull_meV_per_atom": 78, "magnetic_order": "none"}, "notes_on_the_results": {"notes": ["Those differ slightly, which adds to the error of any difference between the runs, and can by itself fail a check.", "The field's first k-mesh was too coarse, so HSE06's response is from a finer one.", "Where the gap without exact exchange is narrow or closed, as it is here, HSE06's electronic permittivity can be far off.", "The remaining notes are on the crystal's structure and ground state.", "At its size, the gap in r²SCAN is typically 20 to 40% too narrow, by our tests, and can be under half the real one."]}, "run_times": {"this_property": ["HSE06 single point (4 atoms, 49 k-points): 9 s on 16 vCPUs (Intel Xeon).", "HSE06 DFPT permittivity and Born charges with their ground state (4 atoms, 49 k-points): 3.0 min on 16 vCPUs (Intel Xeon).", "r²SCAN DFPT permittivity and Born charges with their ground state (4 atoms, 49 k-points): 64 s on 4 vCPUs (Intel Xeon).", "r²SCAN DFPT permittivity and Born charges with their ground state (4 atoms, 196 k-points, 784-point k-mesh for the density and further k-points of its own for the field's response): 65 s on 4 vCPUs (Intel Xeon).", "HSE06 DFPT permittivity and Born charges with their ground state (4 atoms, 256 k-points, further k-points of its own for the field's response): 51 s on 32 vCPUs (Intel Xeon).", "Together these used 87 vCPU-minutes."]}}